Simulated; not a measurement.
{"formula": "Hf3AuC2", "space_group": "P6_3/mmc", "property": "plasma frequency and Fermi velocity", "method": {"name": "r²SCAN", "program": "The DFT code and BoltzTraP2 26.3.1", "known_error": "In our tests on 28 metals, its plasma frequencies missed the measured ones by 13% in the median and were mostly too high, most of all in the magnets Fe and FeSn, at 1.7 and 2.6 times the measured."}, "notes": ["BoltzTraP2 interpolated the bands from 4376 irreducible k-points. The sums over the Fermi surface are at 300 K, without spin–orbit coupling. The plasma frequency is Drude's, unscreened. All electrons are taken to have one mean free path λ, which isn't calculated. Correlations that make electrons heavier are left out."], "values": {"plasma_frequency_eV": 3.84, "rms_fermi_velocity_1e5_m_per_s": 3.72, "resistivity_times_mean_free_path_1e-16_ohm_m2": 14.0, "lowest_plasma_frequency_eV": 3.38, "highest_plasma_frequency_eV": 4.06, "resistivity_times_mean_free_path_along_best_axis_1e-16_ohm_m2": 13.0, "resistivity_times_mean_free_path_along_worst_axis_1e-16_ohm_m2": 16.6}, "structure": {"cell": {"a": 3.291, "c": 19.315}, "sites": [["Hf", "2a", 0, 0, 0], ["Hf", "4f", "1/3", "2/3", 0.1342], ["Au", "2b", 0, 0, 0.25], ["C", "4f", "1/3", "2/3", 0.5715]], "relaxed_in": "r²SCAN", "starting_structure": "a calculated one, made by putting other elements into a structure from the Materials Project or the Crystallography Open Database and relaxing it with the learned potential PET-OMat"}, "ground_state": {"method": "r²SCAN", "program": "dft", "energy_above_hull_meV_per_atom": 16, "magnetic_order": "none"}, "notes_on_the_results": {"notes": ["The plasma frequency is 4.06 eV in the ab plane and 3.38 along c, with a root mean square of 3.84. On their own k-mesh, these sums have 0.62 states per eV and atom at the Fermi level.", "The resistivity times λ is 13.0 × 10⁻¹⁶ Ω m² in the ab plane and 16.6 along c, with a harmonic mean of 14.0."]}, "run_times": {"this_property": ["r²SCAN single point with band energies (12 atoms, 288 k-points, bands at 48 k-points): 21 s on 4 vCPUs (AMD EPYC).", "r²SCAN single point with band energies, 14 runs (12 atoms, 288 k-points): from 13 s (bands at 132 k-points) to 40 s (bands at 1,094 k-points) on 16 vCPUs (AMD EPYC), summing to 6.6 min.", "BoltzTraP2, band interpolation and Boltzmann transport, 5 runs (12 atoms, 6 bands): from 4 s (48 irreducible k-points) to 30 s (1,680 irreducible k-points) on 4 vCPUs (AMD EPYC), summing to 54 s.", "BoltzTraP2, band interpolation and Boltzmann transport (12 atoms, 6 bands, 4,376 irreducible k-points): 1.9 min on 32 vCPUs (AMD EPYC).", "Together these used 2.8 vCPU-hours."]}}